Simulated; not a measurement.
{"material": "Bi(0001) on Y₂SiO₅(001) (X2 oxyorthosilicate structure)", "family": "metal films on oxides and halides", "design": {"metal": "Bi(0001)", "substrate": "Y2SiO5(001)"}, "interface": "Bi(0001) on Y₂SiO₅(001) (X2 oxyorthosilicate structure)", "metal_structure": "α-arsenic", "model": "A clean film on a clean face, at 0 K. It is strained to a common cell with at least six of its atoms to a layer, and never to a smaller one or a multiple of that, even where the two lattices match, so it usually meets the face at many different sites. The work of adhesion is the work to part them, or twice the metal's surface energy if that is less. The contact angle follows from it by the Young–Dupré equation.", "method": "r²SCAN+rVV10 with PAW at 450 eV, in the DFT code. The learned potential PET-MAD searched for the face's reconstruction and the film's placing, and DFT relaxed the lowest that it found, with the ceramic's lower half held and the film's outer layers rigid. There is no dipole correction. Each material's crystal and surface energy, and an insulator's band edges, were calculated once beforehand, and aren't among this design's timed runs.", "check_against_measurements": {"summary": "The work of adhesion was compared with published wetting, mostly read at second hand (Harding 1970, Ogino 1973, Li 1992, Gladkikh 2015, and others). Nearly all is of liquid drops, whose works were divided by 0.78, the median ratio of the liquids' measured tensions to the calculated surface energies. On 46 pairs, changes were 0.73 J/m² off, against 0.84 for predicting none, but changes of substrate alone were no better than predicting none, and Fe, Co and Ni on silica came out about 1 J/m² too low. So the least change is supported only for a change of metal. A single contact angle, fitted to all pairs, does better, at 0.60. Pairs that reacted in the laboratory were left out, though some are allowed here, such as Ti on MgO. The angle was not scored, and the height and the barrier are unchecked. Three pairs that were found later, on Y₂O₃ and BaTiO₃, were missed by 0.4 to 0.6 J/m², and leave those figures nearly as they are. Only 16 of the listed crystals were compared, so the rest are unchecked, as are films of Sb, Bi and compounds.", "properties": {"work of adhesion": {"bar": "missed, with an error in a change of 0.73 J/m² where at most 0.45 was allowed, and 73% of signs right where 80% were needed", "least_change_taken_as_resolved": "0.8 J/m²"}}, "failed": {"a work of adhesion's change between two substrates": "an error in a change of 0.68 J/m², against a bar of 0.45 and 0.60 for predicting no change"}}, "warnings": ["There is no spin–orbit coupling, which weakens the bonds of metallic bismuth, and lowers the conduction edge of a compound of lead or bismuth."], "work_of_adhesion_J_per_m2": 0.43, "work_to_part_J_per_m2": 0.43, "work_to_part_before_sides_relax_J_per_m2": 0.62, "work_to_part_by_PET_MAD_J_per_m2": 0.28, "given_back_as_sides_relax_J_per_m2": {"film": 0.12, "ceramic": 0.07}, "contact_angle_degrees": 67, "metal_surface_energy_J_per_m2": 0.31, "ceramic_surface_energy_mean_of_both_faces_J_per_m2": 1.57, "first_layer_above_highest_ceramic_atom_angstrom": 2.42, "first_layer_to_nearest_ceramic_atom": {"Bi–Y": {"least_angstrom": 3.18, "mean_angstrom": 3.57, "film_atoms": 8, "film_atoms_near_the_least": 4, "near_means_within_angstrom": 0.35}, "Bi–O": {"least_angstrom": 2.48, "mean_angstrom": 3.27, "film_atoms": 8, "film_atoms_near_the_least": 2, "near_means_within_angstrom": 0.35}, "Bi–Si": {"least_angstrom": 4.09, "mean_angstrom": 4.43, "film_atoms": 8, "film_atoms_near_the_least": 4, "near_means_within_angstrom": 0.35}}, "in_the_top_angstrom_of_a_cell_of_the_bare_face": "4 O and 1 Y", "area_angstrom2": 144.6, "film_principal_strains": [0.0255, -0.0042], "angle_as_laid_between_film_shortest_in_plane_bond_and_face_shortest_repeat_degrees": 23.3, "k_mesh": [3, 2, 1], "electron_barrier_with_HSE06_edges_eV": 3.66, "ceramic_HSE06_gap_on_its_mesh_eV": 6.59, "barrier_range_over_the_middle_atoms_eV": 0.74, "barrier_definition": "The bulk's HSE06 conduction edge, lined up on the electrostatic potential at the slab's middle atoms, less the slab's r²SCAN+rVV10 Fermi level. The range is the span of those atoms' line-ups. That span is between single sites of a thin, relaxed slab, and isn't the mean's error. In 173 test designs the innermost atoms alone moved the mean by at most about 0.25 eV.", "bulk_HSE06_and_r2SCAN_edges_seconds_on_16_CPUs": 223, "crystals": ["Y₂SiO₅ is indexed in C2/c, with a = 14.403 Å, b = 6.693 Å, c = 10.373 Å, β = 122.2°, as DFT relaxed it. It started from the Crystallography Open Database's entry 1542007, which PET-MAD relaxed first.", "Bi is indexed in R-3m, with a = 4.521 Å, c = 12.034 Å, as DFT relaxed it. It started from the Crystallography Open Database's entry 9009658, which PET-MAD relaxed first."], "structure_relaxed_by_PET_MAD": {"cell_angstrom": [[-5.12, -6.069, 0.0], [13.582, -12.139, 0.0], [0.0, 0.0, 30.862]], "elements": ["Y", "Y", "Y", "O", "O", "O", "O", "O", "O", "O", "O", "O", "Y", "Y", "Y", "O", "O", "O", "O", "O", "O", "Si", "Si", "Si", "Si", "Si", "Si", "O", "O", "O", "O", "O", "O", "Y", "Y", "Y", "O", "O", "O", "O", "O", "O", "O", "O", "O", "Y", "Y", "Y", "Y", "Y", "Y", "O", "O", "O", "O", "O", "O", "O", "O", "O", "Y", "Y", "Y", "O", "O", "O", "O", "O", "O", "Si", "Si", "Si", "Si", "Si", "Si", "O", "O", "O", "O", "O", "O", "Y", "Y", "Y", "O", "O", "O", "O", "O", "O", "O", "O", "O", "Y", "Y", "Y", "Bi", "Bi", "Bi", "Bi", "Bi", "Bi", "Bi", "Bi", "Bi", "Bi", "Bi", "Bi", "Bi", "Bi", "Bi", "Bi", "Bi", "Bi", "Bi", "Bi", "Bi", "Bi", "Bi", "Bi", "Bi", "Bi", "Bi", "Bi", "Bi", "Bi", "Bi", "Bi", "Bi", "Bi", "Bi", "Bi", "Bi", "Bi", "Bi", "Bi", "Bi", "Bi", "Bi", "Bi", "Bi", "Bi", "Bi", "Bi"], "positions_angstrom": [[-3.881, -7.128, 5.669], [6.88, -13.198, 5.669], [4.06, -7.128, 5.669], [1.814, -6.316, 5.5], [12.575, -12.386, 5.5], [4.635, -12.386, 5.5], [2.164, -2.97, 5.752], [7.805, -15.109, 5.752], [4.985, -9.04, 5.752], [4.792, -5.138, 6.25], [-3.149, -5.138, 6.25], [7.612, -11.208, 6.25], [3.616, -10.495, 6.514], [0.795, -4.426, 6.514], [11.556, -10.495, 6.514], [-0.164, -7.99, 6.462], [10.597, -14.059, 6.462], [7.777, -7.99, 6.462], [2.528, -8.464, 6.711], [-0.293, -2.395, 6.711], [5.348, -14.534, 6.711], [1.278, -7.388, 6.63], [12.039, -13.457, 6.63], [4.098, -13.457, 6.63], [5.435, -5.522, 7.696], [-2.506, -5.522, 7.696], [8.255, -11.592, 7.696], [-2.897, -7.14, 7.769], [7.864, -13.209, 7.769], [5.044, -7.14, 7.769], [1.891, -11.301, 7.824], [-0.93, -5.231, 7.824], [9.832, -11.301, 7.824], [-1.562, -9.077, 7.683], [9.199, -15.147, 7.683], [6.379, -9.077, 7.683], [1.5, -6.542, 8.027], [12.261, -12.612, 8.027], [4.32, -12.612, 8.027], [4.325, -9.806, 8.432], [1.505, -3.737, 8.432], [7.146, -15.876, 8.432], [4.541, -4.798, 8.832], [-3.4, -4.798, 8.832], [7.361, -10.867, 8.832], [3.204, -7.774, 9.018], [0.383, -1.705, 9.018], [6.024, -13.844, 9.018], [3.309, -11.311, 9.643], [0.491, -5.249, 9.641], [11.246, -11.338, 9.642], [-0.947, -8.374, 9.752], [9.788, -14.42, 9.737], [6.991, -8.361, 9.74], [2.167, -9.326, 10.336], [-0.648, -3.253, 10.272], [10.088, -9.311, 10.345], [2.271, -6.403, 10.546], [12.974, -12.532, 10.566], [5.107, -12.394, 10.51], [0.087, -10.074, 10.966], [-2.709, -3.999, 10.996], [8.036, -10.086, 10.952], [1.787, -1.793, 10.885], [7.398, -13.943, 10.919], [4.609, -7.882, 10.902], [6.57, -5.98, 10.905], [-1.361, -5.981, 10.881], [9.38, -12.051, 10.903], [-1.745, -7.593, 10.929], [8.991, -13.668, 10.923], [6.196, -7.601, 10.929], [5.264, -11.785, 12.01], [2.432, -5.712, 12.017], [13.185, -11.797, 12.006], [3.961, -10.759, 12.056], [1.148, -4.672, 11.998], [11.869, -10.794, 11.991], [3.846, -5.062, 12.286], [-4.119, -5.061, 12.236], [6.668, -11.121, 12.316], [2.971, -8.72, 12.263], [0.119, -2.676, 12.213], [5.794, -14.861, 12.288], [-0.989, -8.047, 12.309], [9.756, -14.143, 12.287], [6.971, -8.073, 12.293], [1.477, -10.152, 13.071], [-1.349, -4.069, 12.9], [9.382, -10.235, 13.063], [1.902, -6.862, 13.067], [12.696, -12.922, 13.103], [4.756, -12.975, 13.022], [2.466, -12.135, 13.028], [-0.401, -5.983, 13.034], [10.432, -12.212, 13.053], [0.098, -9.521, 15.036], [-4.163, -10.891, 15.829], [3.524, -12.304, 16.02], [-0.761, -14.025, 15.546], [6.946, -15.318, 15.555], [2.745, -16.579, 14.931], [10.361, -18.516, 15.548], [6.148, -20.065, 15.711], [0.707, -11.771, 17.067], [-3.441, -13.674, 16.958], [4.355, -15.029, 17.095], [0.304, -16.337, 17.187], [7.794, -17.883, 17.099], [3.455, -19.092, 16.804], [-2.337, -8.836, 17.142], [6.796, -22.607, 17.302], [-1.732, -11.324, 19.738], [-0.869, -6.772, 19.738], [1.664, -14.359, 19.738], [2.526, -9.806, 19.738], [5.059, -17.393, 19.738], [5.922, -12.841, 19.738], [8.455, -20.428, 19.738], [9.317, -15.876, 19.738], [-0.025, -9.301, 21.351], [-4.283, -10.818, 21.351], [3.371, -12.335, 21.351], [-0.887, -13.853, 21.351], [6.766, -15.37, 21.351], [2.508, -16.887, 21.351], [10.161, -18.405, 21.351], [5.904, -19.922, 21.351], [0.82, -11.83, 23.749], [-3.438, -13.347, 23.749], [4.215, -14.864, 23.749], [-0.043, -16.382, 23.749], [7.61, -17.899, 23.749], [3.352, -19.416, 23.749], [-2.576, -8.795, 23.749], [6.748, -22.451, 23.749], [-1.732, -11.324, 25.362], [-0.869, -6.772, 25.362], [1.664, -14.359, 25.362], [2.526, -9.806, 25.362], [5.059, -17.393, 25.362], [5.922, -12.841, 25.362], [8.455, -20.428, 25.362], [9.317, -15.876, 25.362]]}, "structure_relaxed_by_DFT": {"cell_angstrom": [[-5.12, -6.069, 0.0], [13.582, -12.139, 0.0], [0.0, 0.0, 30.862]], "elements": ["Y", "Y", "Y", "O", "O", "O", "O", "O", "O", "O", "O", "O", "Y", "Y", "Y", "O", "O", "O", "O", "O", "O", "Si", "Si", "Si", "Si", "Si", "Si", "O", "O", "O", "O", "O", "O", "Y", "Y", "Y", "O", "O", "O", "O", "O", "O", "O", "O", "O", "Y", "Y", "Y", "Y", "Y", "Y", "O", "O", "O", "O", "O", "O", "O", "O", "O", "Y", "Y", "Y", "O", "O", "O", "O", "O", "O", "Si", "Si", "Si", "Si", "Si", "Si", "O", "O", "O", "O", "O", "O", "Y", "Y", "Y", "O", "O", "O", "O", "O", "O", "O", "O", "O", "Y", "Y", "Y", "Bi", "Bi", "Bi", "Bi", "Bi", "Bi", "Bi", "Bi", "Bi", "Bi", "Bi", "Bi", "Bi", "Bi", "Bi", "Bi", "Bi", "Bi", "Bi", "Bi", "Bi", "Bi", "Bi", "Bi", "Bi", "Bi", "Bi", "Bi", "Bi", "Bi", "Bi", "Bi", "Bi", "Bi", "Bi", "Bi", "Bi", "Bi", "Bi", "Bi", "Bi", "Bi", "Bi", "Bi", "Bi", "Bi", "Bi", "Bi"], "positions_angstrom": [[-3.881, -7.128, 5.669], [6.88, -13.198, 5.669], [4.06, -7.128, 5.669], [1.814, -6.316, 5.5], [12.575, -12.386, 5.5], [4.635, -12.386, 5.5], [2.164, -2.97, 5.752], [7.805, -15.109, 5.752], [4.985, -9.04, 5.752], [4.792, -5.138, 6.25], [-3.149, -5.138, 6.25], [7.612, -11.208, 6.25], [3.616, -10.495, 6.514], [0.795, -4.426, 6.514], [11.556, -10.495, 6.514], [-0.164, -7.99, 6.462], [10.597, -14.059, 6.462], [7.777, -7.99, 6.462], [2.528, -8.464, 6.711], [-0.293, -2.395, 6.711], [5.348, -14.534, 6.711], [1.278, -7.388, 6.63], [12.039, -13.457, 6.63], [4.098, -13.457, 6.63], [5.435, -5.522, 7.696], [-2.506, -5.522, 7.696], [8.255, -11.592, 7.696], [-2.897, -7.14, 7.769], [7.864, -13.209, 7.769], [5.044, -7.14, 7.769], [1.891, -11.301, 7.824], [-0.93, -5.231, 7.824], [9.832, -11.301, 7.824], [-1.562, -9.077, 7.683], [9.199, -15.147, 7.683], [6.379, -9.077, 7.683], [1.5, -6.542, 8.027], [12.261, -12.612, 8.027], [4.32, -12.612, 8.027], [4.325, -9.806, 8.432], [1.505, -3.737, 8.432], [7.146, -15.876, 8.432], [4.541, -4.798, 8.832], [-3.4, -4.798, 8.832], [7.361, -10.867, 8.832], [3.204, -7.774, 9.018], [0.383, -1.705, 9.018], [6.024, -13.844, 9.018], [3.303, -11.312, 9.639], [0.486, -5.25, 9.64], [11.243, -11.336, 9.639], [-0.951, -8.387, 9.758], [9.784, -14.428, 9.735], [6.993, -8.37, 9.741], [2.158, -9.333, 10.314], [-0.651, -3.256, 10.264], [10.083, -9.316, 10.333], [2.258, -6.431, 10.56], [12.969, -12.536, 10.565], [5.107, -12.398, 10.506], [0.087, -10.088, 10.964], [-2.712, -4.001, 10.986], [8.038, -10.094, 10.946], [1.784, -1.798, 10.881], [7.398, -13.943, 10.916], [4.611, -7.888, 10.894], [6.566, -5.986, 10.893], [-1.364, -5.988, 10.872], [9.379, -12.054, 10.891], [-1.748, -7.599, 10.93], [8.991, -13.669, 10.921], [6.198, -7.605, 10.927], [5.256, -11.784, 12.006], [2.42, -5.72, 12.025], [13.185, -11.798, 12.006], [3.958, -10.753, 12.039], [1.142, -4.675, 11.98], [11.873, -10.789, 11.986], [3.839, -5.073, 12.288], [-4.113, -5.07, 12.235], [6.665, -11.127, 12.318], [2.95, -8.719, 12.236], [0.115, -2.676, 12.206], [5.774, -14.858, 12.274], [-1.001, -8.044, 12.32], [9.758, -14.138, 12.288], [6.97, -8.07, 12.296], [1.478, -10.155, 13.042], [-1.349, -4.077, 12.881], [9.393, -10.249, 13.053], [1.887, -6.866, 13.078], [12.697, -12.928, 13.099], [4.745, -12.977, 13.013], [2.467, -12.136, 13.027], [-0.408, -5.988, 13.027], [10.434, -12.206, 13.046], [0.092, -9.45, 15.048], [-4.144, -10.825, 15.802], [3.546, -12.283, 16.018], [-0.749, -13.928, 15.53], [6.934, -15.339, 15.576], [2.688, -16.597, 14.941], [10.309, -18.458, 15.527], [6.059, -20.05, 15.732], [0.745, -11.714, 17.097], [-3.425, -13.586, 16.994], [4.306, -15.033, 17.107], [0.299, -16.26, 17.184], [7.75, -17.888, 17.148], [3.392, -19.105, 16.902], [-2.315, -8.772, 17.138], [6.806, -22.601, 17.311], [-1.726, -11.33, 19.624], [-0.864, -6.778, 19.624], [1.669, -14.365, 19.624], [2.532, -9.813, 19.624], [5.065, -17.399, 19.624], [5.927, -12.847, 19.624], [8.46, -20.434, 19.624], [9.323, -15.882, 19.624], [-0.019, -9.307, 21.237], [-4.277, -10.824, 21.237], [3.376, -12.342, 21.237], [-0.882, -13.859, 21.237], [6.772, -15.376, 21.237], [2.514, -16.894, 21.237], [10.167, -18.411, 21.237], [5.909, -19.928, 21.237], [0.825, -11.836, 23.635], [-3.433, -13.353, 23.635], [4.22, -14.87, 23.635], [-0.038, -16.388, 23.635], [7.616, -17.905, 23.635], [3.358, -19.422, 23.635], [-2.57, -8.801, 23.635], [6.753, -22.457, 23.635], [-1.726, -11.33, 25.248], [-0.864, -6.778, 25.248], [1.669, -14.365, 25.248], [2.532, -9.813, 25.248], [5.065, -17.399, 25.248], [5.927, -12.847, 25.248], [8.46, -20.434, 25.248], [9.323, -15.882, 25.248]]}, "run_times": ["search of a film's placings with PET-MAD (144 atoms): 158 s on 16 vCPUs (AMD EPYC).", "r²SCAN+rVV10 relaxation of a slab, 5 runs (48 to 144 atoms): 39 to 339 s each on 16 vCPUs (AMD EPYC).", "r²SCAN+rVV10 levels of a slab (144 atoms): 140 s on 16 vCPUs (AMD EPYC)."]}